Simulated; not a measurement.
{"formula": "Co2MnSi", "space_group": "Fm-3m", "property": "relaxed structure and ground state", "method": {"name": "PBE+D3", "program": "dft", "in_general": "The crystal is relaxed with density functional theory in a plane-wave PAW code, using PBE+D3, with spin. That is PBE, a GGA functional, with the D3(BJ) correction for dispersion forces. DFT starts from a learned potential's guess (PET-MAD or PET-OMat) where that lies near the starting structure, and from the starting structure too where the guess goes far. A few collinear magnetic orders are tried wherever a moment survives, and the relaxation keeps the starting symmetry unless such an order lowers it. All this is at 0 K, for perfectly ordered crystals, without zero-point energy, spin–orbit coupling or a Hubbard U."}, "values": {"volume_Å3_per_atom": 10.82, "density_g_per_cm3": 7.71, "formation_energy_eV_per_atom": -0.501, "band_gap_eV": 0.0, "magnetic_order": "ferromagnetic", "net_spin_moment_μB_per_formula_unit": 5.0, "largest_atomic_spin_moment_μB": 2.86}, "structure": {"cell": {"a": 5.574}, "sites": [["Co", "8c", 0.25, 0.25, 0.25], ["Mn", "4a", 0, 0, 0], ["Si", "4b", 0.5, 0.5, 0.5]], "relaxed_in": "PBE+D3", "starting_structure": "a calculated one from the Materials Project", "before_relaxation": {"space_group": "Fm-3m", "cell": {"a": 5.585}, "sites": [["Co", "8c", 0.25, 0.25, 0.25], ["Mn", "4a", 0, 0, 0], ["Si", "4b", 0.5, 0.5, 0.5]]}}, "notes_on_the_results": {"notes": ["Relaxed Co₂MnSi: space group Fm-3m, 4 atoms in the primitive cell, 10.82 Å³ per atom, 7.71 g/cm³", "Neighbours: Co has 4 Mn at 2.41 Å, 4 Si at 2.41 Å and 6 Co at 2.79 Å. Mn has 8 Co at 2.41 Å and 6 Si at 2.79 Å. Si has 8 Co at 2.41 Å and 6 Mn at 2.79 Å. The shortest Mn–Mn distance is 3.94 Å and Si–Si 3.94 Å.", "Formation energy: −0.501 eV per atom, from ferromagnetic hcp Co (space group P6_3/mmc), antiferromagnetic γ-Mn (space group I4/mmm, not its usual form) and Si (space group Fd-3m).", "Magnetism: ferromagnetic, with a net moment of 5.00 μB per formula unit (μ₀M = 1.346 T). The moments within atomic spheres, whose radii are about 0.4 of each atom's shortest bond and so grow with it, are Co 1.08, Mn 2.86, Si −0.04 μB.", "This is the lowest state found from nine collinear starts. On the structure relaxed from parallel spins, rougher runs with fewer k-points give the states these energies in meV per Co or Mn atom, by the share of pairs that are opposed: parallel, 0; 1/4 of Co–Mn at 2.41 Å, 1/3 of Co–Co at 2.79 Å and half of Mn–Mn at 3.94 Å (0.8 μB on Co), +118; 1/4 of Co–Mn at 2.41 Å, half of Co–Co at 2.79 Å and half of Mn–Mn at 3.94 Å (0.7 μB on Co), +142. With each relaxed and with the full k-points, the best other state of this shape lies 139 meV per Co or Mn atom higher. One opposed order ends in a cell of another shape, which differs from this one by a strain of up to 15%, and lies 96 meV per Co or Mn atom above this state. That isn't a coupling of the spins, and isn't counted as one. An order that turns over less often, as with two layers up and two down, or unevenly, as with one spin in four, lies closer to parallel spins, at +118 meV per Co or Mn atom in the rougher runs, but isn't counted as the best other state. The list leaves out further states, from +150 up.", "Band gap (PBE+D3): none, so it is a metal. The density of states at the Fermi level, averaged over about 0.1 eV, is 0.31 per eV per atom. Its spin polarisation is 100%, in favour of the majority spin. It is a half-metal: the minority spin has a gap of 0.88 eV, with the Fermi level 0.43 eV above the gap's lower edge."]}, "run_times": {"this_calculation": ["PBE+D3 single point, 9 runs: from 3 s (4 atoms, 9×9×9 k-mesh, light settings) to 48 s (8 atoms, 980 k-points, spin-polarised) on 4 vCPUs, summing to 1.8 min.", "PBE+D3 relaxation, 4 runs (spin-polarised): from 12 s (4 atoms, 17×17×17 k-mesh, 5 steps) to 66 s (8 atoms, 490 k-points, 9 steps) on 4 vCPUs, summing to 2.2 min.", "PBE+D3 relaxation (8 atoms, 500 k-points, spin-polarised, 5 steps): 5 s on 16 vCPUs (AMD EPYC).", "PBE+D3 single point, 3 runs (spin-polarised, light settings): from 4 s (4 atoms, 9×9×9 k-mesh) to 12 s (8 atoms, 512 k-points) on 4 vCPUs (AMD EPYC), summing to 26 s.", "PBE+D3 single point (16 atoms, 256 k-points, spin-polarised, light settings): 16 s on 16 vCPUs (Intel Xeon).", "PBE+D3 single point with band energies, 2 runs (4 atoms, 17×17×17 k-mesh, spin-polarised): 17 s (bands at 11 k-points) and 27 s (bands at 177 k-points) on 4 vCPUs (Intel Xeon).", "s-dftd3, D3 dispersion energies at several volumes (4 atoms): 1 s on 4 vCPUs (AMD EPYC).", "Together these used 26 vCPU-minutes."]}}